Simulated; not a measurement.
{"formula": "Ag2IrF7", "space_group": "C2/c", "property": "effective masses", "method": {"name": "r²SCAN without spin–orbit coupling or phonons, as the bare bands' conductivity masses, averaged over each edge's carriers at 300 K", "program": "The DFT code and BoltzTraP2 26.3.1"}, "notes": ["A carrier's mass is the harmonic mean over directions.", "The distance to the next band is the least at one k-point, among the states within 0.1 eV of the edge.", "Spin–orbit coupling on its heavy atoms can change the masses markedly.", "Coordinates of k are in the reciprocal axes of the conventional cell.", "The remaining notes are on the crystal's structure and ground state.", "r²SCAN puts Cu's and Ag's filled d levels too high, so such a compound's gap is typically 1 to 2 eV too narrow, and can close."], "caution": "Some of these results are doubtful; see the notes after them.", "structure": {"cell": {"a": 13.072, "b": 6.235, "c": 9.018, "beta": 131.13}, "sites": [["Ag", "8f", 0.1931, 0.0799, 0.2747], ["Ir", "4e", 0, 0.6238, 0.25], ["F", "4e", 0, 0.9335, 0.25], ["F", "8f", 0.0944, 0.3537, 0.0314], ["F", "8f", 0.1178, 0.3688, 0.361], ["F", "8f", 0.1594, 0.3005, 0.7852]], "relaxed_in": "r²SCAN", "starting_structure": "a calculated one from the Alexandria database"}, "values": {"electron_mass_mₑ": 4.7, "electron_masses_by_direction_mₑ": {"along b": 2.1, "at 4° from the normal to the bc plane": 7.5, "at 4° from c": 43}, "electron_density_of_states_mass_mₑ": 8.6, "effective_density_of_conduction_states_at_300_K_per_cm3": 6.4e+20, "conduction_bottom_at": "near k = (0.17, 0, −0.33)", "distance_to_the_next_conduction_band_eV": 0.0, "hole_mass_mₑ": 6.1, "hole_masses_by_direction_mₑ": {"at 9° from c": 4.1, "along b": 6.0, "at 9° from the normal to the bc plane": 12}, "hole_density_of_states_mass_mₑ": 8.7, "effective_density_of_valence_states_at_300_K_per_cm3": 6.5e+20, "valence_top_at": "near k = (0.52, 0.01, 0.12)", "distance_to_the_next_valence_band_eV": 0.0}, "ground_state": {"method": "r²SCAN", "program": "dft", "energy_above_hull_meV_per_atom": 70, "magnetic_order": "none"}, "notes_on_the_results": {"notes": ["HSE06 puts the conduction bottom at Γ, so the electrons' masses may differ from these.", "The gap of these bands, 1.18 eV, is well under HSE06's with spin–orbit coupling, 2.56, so their edges may be other states than the real ones, or have other shapes."], "on_the_method": {"known_error": "We have no test on bands as narrow as its electrons' and holes', whose masses depend strongly on the functional, and whose real carriers often hop as small polarons."}}, "run_times": {"this_property": ["r²SCAN single point with band energies, 5 runs (20 atoms, 36 k-points): from 9 s (bands at 58 k-points) to 33 s (bands at 286 k-points) on 16 vCPUs (AMD EPYC), summing to 1.9 min.", "r²SCAN single point with band energies (20 atoms, 36 k-points, bands at 2 k-points): 10 s on 4 vCPUs (AMD EPYC).", "BoltzTraP2, band interpolation and Boltzmann transport (20 atoms, 8 bands, 574 irreducible k-points): 8 s on 4 vCPUs (AMD EPYC).", "Together these used 32 vCPU-minutes."]}}